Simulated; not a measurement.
{"formula": "C11H10Cl2N4OZn", "space_group": "Fdd2", "property": "dielectric response", "method": {"name": "r²SCAN perturbation theory for the field, and r²SCAN+rVV10 finite displacements for the vibrations, at 0 K", "program": "dft"}, "notes": ["Harmonic stretches of bonds to H lie several per cent above the real ones.", "Any group that turns in the real crystal, and would add to the static permittivity, is held here in one orientation.", "The indices and the reflectance, at normal incidence, hold well below the gap and above the vibrations, and the polarisability is by Clausius and Mossotti's relation. A single permittivity is a mean over directions, and the single index and the reflectance follow from the mean electronic permittivity. The principal indices are listed lowest first, and the birefringence is their spread.", "Tensors have x along a and y in the plane of a and b, and a Born tensor is that of the atom at its site's listed position, with a row for each direction of the field. An element's sites are numbered in the structure's order.", "The listed frequencies are harmonic, at Γ and transverse, with each degenerate set given once. Stability away from Γ wasn't calculated.", "The static permittivity is for a cell that keeps its shape, so it leaves out any part from a piezoelectric strain.", "The remaining notes are on the crystal's structure and ground state.", "The gap in r²SCAN+rVV10 is typically 20 to 30% too narrow, by our tests."], "caution": "Some of these results are doubtful; see the notes after them.", "structure": {"cell": {"a": 9.725, "b": 17.949, "c": 15.838}, "sites": [["Zn", "8a", 0, 0, 0.0029], ["C", "8a", 0, 0, 0.3195], ["C", "16b", 0.0165, 0.3806, 0.0334], ["C", "16b", 0.0312, 0.1881, 0.5616], ["C", "16b", 0.0355, 0.2781, 0.1293], ["C", "16b", 0.0656, 0.1284, 0.8937], ["C", "16b", 0.1254, 0.4142, 0.0753], ["O", "8a", 0, 0, 0.3967], ["N", "16b", 0.1073, 0.4727, 0.7723], ["N", "16b", 0.1097, 0.0611, 0.9192], ["H", "16b", 0.0186, 0.3475, 0.4294], ["H", "16b", 0.0046, 0.2236, 0.1518], ["H", "16b", 0.0311, 0.0919, 0.48], ["H", "16b", 0.0897, 0.4577, 0.7112], ["H", "16b", 0.0866, 0.2182, 0.8058], ["Cl", "16b", 0.1165, 0.172, 0.3247]], "relaxed_in": "r²SCAN+rVV10", "starting_structure": "a measured one from the Crystallography Open Database"}, "values": {"static_permittivity": 3.89, "electronic_permittivity": 2.74, "ionic_permittivity": 1.15, "refractive_index": 1.66, "principal_refractive_indices": [1.633, 1.633, 1.698], "birefringence": 0.065, "reflectance_below_the_gap": 0.061, "electronic_polarisability_Å3_per_formula_unit": 30.3, "static_permittivity_tensor": [[4.37, 0, 0], [0, 3.57, 0], [0, 0, 3.72]], "electronic_permittivity_tensor": [[2.88, 0, 0], [0, 2.67, 0], [0, 0, 2.67]], "born_charges_e": [{"site": "Zn", "mean": 1.91, "tensor": [[1.94, 0.18, 0], [0.01, 1.7, 0], [0, 0, 2.09]]}, {"site": "C1", "mean": 2.22, "tensor": [[3.11, -1.64, 0], [-1.13, 1.5, 0], [0, 0, 2.06]]}, {"site": "C2", "mean": -0.05, "tensor": [[-0.21, -0.18, 0.17], [-0.04, -0.04, 0.03], [0, -0.14, 0.09]]}, {"site": "C3", "mean": 0.61, "tensor": [[1.47, 0.48, -0.88], [0.81, 0.24, -0.71], [-0.39, -0.38, 0.13]]}, {"site": "C4", "mean": 0.1, "tensor": [[0.05, 0.25, -0.34], [-0.22, 0.15, -0.51], [0.16, 0.13, 0.09]]}, {"site": "C5", "mean": 0.05, "tensor": [[-0.05, 0.21, -0.13], [-0.12, 0.05, 0.05], [0.01, -0.22, 0.15]]}, {"site": "C6", "mean": -0.09, "tensor": [[-0.17, 0.16, -0.11], [-0.03, 0.05, -0.12], [-0.05, -0.01, -0.16]]}, {"site": "O", "mean": -1.32, "tensor": [[-1.11, 0.3, 0], [0.29, -0.97, 0], [0, 0, -1.87]]}, {"site": "N1", "mean": -1.44, "tensor": [[-2.27, 0.81, 0.32], [0.9, -0.95, -0.08], [0.16, 0.08, -1.1]]}, {"site": "N2", "mean": -0.63, "tensor": [[-0.59, -0.24, 0.31], [-0.22, -0.5, 0.25], [0.25, 0.22, -0.81]]}, {"site": "H1", "mean": 0.13, "tensor": [[0.08, 0.03, -0.03], [0.05, 0.14, 0.02], [-0.01, 0, 0.16]]}, {"site": "H2", "mean": 0.14, "tensor": [[0.16, -0.04, 0.03], [0, 0.1, 0.08], [-0.01, 0.02, 0.17]]}, {"site": "H3", "mean": 0.22, "tensor": [[0.11, 0.03, 0.07], [0.01, 0.28, 0.08], [0.07, 0.12, 0.28]]}, {"site": "H4", "mean": 0.46, "tensor": [[0.18, 0.26, -0.12], [0.08, 0.22, 0.08], [-0.09, 0.12, 0.98]]}, {"site": "H5", "mean": 0.14, "tensor": [[0.19, -0.01, 0.02], [0.01, 0.1, 0.06], [0.01, 0.06, 0.13]]}, {"site": "Cl", "mean": -1.04, "tensor": [[-0.94, -0.11, 0.15], [-0.11, -0.94, 0.15], [0.19, 0.18, -1.23]]}], "infrared_active_frequencies_cm-1": [34, 42, 43, 56, 72, 72, 76, 81, 87, 94, 100, 108, 112, 113, 120, 128, 129, 133, 164, 169, 169, 176, 203, 207, 211, 227, 228, 256, 277, 304, 305, 305, 328, 329, 394, 401, 421, 427, 429, 437, 524, 524, 535, 546, 548, 613, 629, 638, 663, 664, 667, 685, 718, 721, 728, 736, 739, 796, 800, 842, 847, 849, 876, 877, 929, 932, 937, 938, 966, 970, 970, 1025, 1028, 1028, 1041, 1047, 1047, 1062, 1079, 1080, 1082, 1135, 1136, 1143, 1207, 1209, 1212, 1239, 1241, 1282, 1283, 1303, 1334, 1337, 1337, 1354, 1356, 1357, 1438, 1442, 1443, 1501, 1505, 1506, 1541, 1546, 1548, 1608, 1612, 1614, 1635, 1639, 1640, 1724, 3163, 3163, 3163, 3182, 3182, 3182, 3186, 3186, 3187, 3193, 3193, 3193, 3389, 3389, 3398], "permittivity_that_each_adds": [0.0, 0.09, 0.02, 0.08, 0.0, 0.01, 0.02, 0.11, 0.0, 0.01, 0.02, 0.07, 0.03, 0.0, 0.04, 0.05, 0.02, 0.09, 0.05, 0.05, 0.01, 0.0, 0.0, 0.01, 0.0, 0.02, 0.0, 0.0, 0.0, 0.01, 0.0, 0.04, 0.03, 0.02, 0.01, 0.0, 0.0, 0.0, 0.0, 0.0, 0.0, 0.0, 0.0, 0.0, 0.0, 0.02, 0.03, 0.01, 0.0, 0.0, 0.01, 0.0, 0.0, 0.0, 0.01, 0.01, 0.0, 0.01, 0.0, 0.0, 0.0, 0.0, 0.0, 0.0, 0.0, 0.0, 0.0, 0.0, 0.0, 0.0, 0.0, 0.0, 0.0, 0.0, 0.0, 0.0, 0.0, 0.0, 0.0, 0.0, 0.0, 0.0, 0.0, 0.0, 0.0, 0.0, 0.0, 0.0, 0.02, 0.0, 0.0, 0.0, 0.0, 0.0, 0.0, 0.0, 0.0, 0.0, 0.0, 0.01, 0.01, 0.0, 0.0, 0.0, 0.0, 0.0, 0.01, 0.0, 0.0, 0.0, 0.0, 0.0, 0.0, 0.01, 0.0, 0.0, 0.0, 0.0, 0.0, 0.0, 0.0, 0.0, 0.0, 0.0, 0.0, 0.0, 0.0, 0.0, 0.01], "other_optical_frequencies_cm-1": [59, 67, 70, 108, 134, 166, 181, 226, 250, 274, 307, 413, 437, 537, 616, 664, 684, 728, 842, 928, 938, 971, 1026, 1045, 1060, 1084, 1144, 1219, 1298, 1333, 1357, 1445, 1501, 1540, 1619, 1639, 1720, 3163, 3182, 3187, 3194, 3403], "highest_polar_longitudinal_frequency_cm-1": 3412}, "ground_state": {"method": "r²SCAN+rVV10", "program": "dft", "energy_above_hull_meV_per_atom": 191, "magnetic_order": "none"}, "notes_on_the_results": {"notes": ["Of the 1.15 that the ions add to the mean permittivity, 0.11 comes from the vibration at 81 cm⁻¹ (kinetic energy 62% Cl, 23% C and 12% N) and 0.09 from that at 133 cm⁻¹ (62% Cl, 20% C and 10% N). The polar vibrations' mean frequency, weighted by what each adds and taken over inverse squares, is 92 cm⁻¹.", "The lowest optical vibration's kinetic energy is 60% C, 17% Cl and 16% N, and the highest one's 93% H.", "The lowest vibration at Γ, at 34 cm⁻¹, is too near zero to tell whether the crystal would distort."], "on_the_method": {"known_error": "In our tests against measurements, in r²SCAN, electronic permittivities of main-group and closed-shell compounds were typically 4% too high (65 crystals), and static ones under 20 were 4% off (85, mostly measured at room temperature), but no tested crystal was molecular or hydrogen-bonded."}}, "run_times": {"this_property": ["r²SCAN+rVV10 finite-difference Γ-point phonons with their ground state (58 atoms, 16 k-points): 32 min on 16 vCPUs (Intel Xeon).", "r²SCAN DFPT permittivity and Born charges with their ground state (58 atoms, 16 k-points, further k-points of its own for the field's response): 38 s on 16 vCPUs (Intel Xeon).", "Together these used 8.6 vCPU-hours."]}}